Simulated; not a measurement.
{"formula": "PdCu3", "space_group": "Pm-3m", "property": "relaxed structure and ground state", "method": {"name": "LAK", "program": "VASP 6.6.1", "in_general": "The crystal is relaxed with density functional theory in VASP, a plane-wave PAW code, using LAK, a meta-GGA functional, with spin. DFT starts from a learned potential's guess (PET-MAD or PET-OMat) where that lies near the starting structure, and from the starting structure too where the guess goes far. A few collinear magnetic orders are tried wherever a moment survives, and the relaxation keeps the starting symmetry unless such an order lowers it. All this is at 0 K, for perfectly ordered crystals, without zero-point energy, spin–orbit coupling, a Hubbard U or long-range dispersion forces. VASP gives the energies, forces and stresses, and our own optimiser moves the atoms and the cell, with the stress corrected for the finite cutoff."}, "values": {"volume_Å3_per_atom": 13.38, "density_g_per_cm3": 9.22, "formation_energy_eV_per_atom": -0.092, "band_gap_eV": 0.0, "magnetic_order": "none"}, "structure": {"cell": {"a": 3.769}, "sites": [["Pd", "1a", 0, 0, 0], ["Cu", "3c", 0, 0.5, 0.5]], "relaxed_in": "LAK", "starting_structure": "a measured one from the Crystallography Open Database", "before_relaxation": {"space_group": "Pm-3m", "cell": {"a": 3.69}, "sites": [["Pd", "1a", 0, 0, 0], ["Cu", "3c", 0, 0.5, 0.5]]}}, "measured": ["Measured at an unlisted temperature: a = 3.690 Å (Wyckoff, The Structure of Crystals, second edition, 1931; COD 5910109). Cells that old were often given in kX units, and so may be 0.2% too short. The relaxed volume is 6.6% larger."], "notes_on_the_results": {"notes": ["Relaxed PdCu₃: space group Pm-3m, 4 atoms in the primitive cell, 13.38 Å³ per atom, 9.22 g/cm³", "Neighbours: Pd has 12 Cu at 2.66 Å [cuboctahedron]. Cu has 4 Pd at 2.66 Å and 8 Cu at 2.66 Å [cuboctahedron]. The shortest Pd–Pd distance is 3.77 Å.", "Formation energy: −0.092 eV per atom, from fcc Pd (space group Fm-3m, ferromagnetic in LAK, unlike the real metal) and fcc Cu (space group Fm-3m).", "Magnetism: no moments. No lower state came from starting with parallel spins.", "Band gap (LAK): none, so it is a metal. The density of states at the Fermi level, averaged over about 0.1 eV, is 0.38 per eV per atom."]}, "run_times": {"this_calculation": ["VASP, LAK single point, 3 runs (4 atoms, light settings): from 34 s (500 k-points) to 52 s (500 k-points, spin-polarised) on 4 vCPUs (Intel Xeon), summing to 2.1 min.", "The learned potential PET-OMat, finite-difference Hessian to precondition DFT's relaxation, 2 runs (4 atoms): 4 to 6 s each on 4 vCPUs (AMD EPYC).", "VASP, LAK relaxation (4 atoms, 500 k-points, 4 steps): 2.0 min on 4 vCPUs (Intel Xeon).", "VASP, LAK relaxation (4 atoms, 2,048 k-points, 3 steps): 2.4 min on 16 vCPUs (AMD EPYC).", "VASP, LAK single point with band energies (4 atoms, 864 k-points, bands at 85 k-points): 96 s on 4 vCPUs (Intel Xeon).", "Together these used 62 vCPU-minutes."]}}